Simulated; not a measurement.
{"formula": "TiCoRh4Zn2", "space_group": "P4/mmm", "property": "electric field gradients and quadrupole couplings", "method": {"name": "r²SCAN", "program": "dft", "known_error": "In our tests on 74 crystals, none a known magnet or with a U, 83 quadrupole couplings lay typically 10% from the measured ones, but small ones can be far off, and in four salts with nearly degenerate d orbitals Fe's Mössbauer splittings were mostly 1.6 to 3 times too large."}, "notes": ["The gradients are for atoms at rest. Vzz is the tensor's principal value of largest size. A coupling is the size of eQVzz/h, for the isotope's tabulated quadrupole moment Q (Stone, IAEA, INDC(NDS)-0833, 2021). A site's number counts its element's sites in the structure's order.", "The gradients are those of the magnetic state, whose order, uneven filling of the orbitals or slight distortion can give a site a gradient or an asymmetry that the structure's symmetry forbids. Where it makes a site's atoms differ, the largest is given. An NQR line leaves out the hyperfine field of that order, which would split it.", "The remaining notes are on the crystal's structure and ground state.", "r²SCAN puts the magnetic metals Cr, Fe and Co too low in energy beside many of their compounds, so one that has been made can seem unstable, most of all where that element is among its competing phases.", "r²SCAN can give a metal moments that are too large, or that the real one lacks, and can choose the wrong order."], "caution": "Some of these results are doubtful; see the notes after them.", "structure": {"cell": {"a": 4.239, "c": 6.005}, "sites": [["Ti", "1a", 0, 0, 0], ["Co", "1d", 0.5, 0.5, 0.5], ["Rh", "4i", 0, 0.5, 0.2544], ["Zn", "1b", 0, 0, 0.5], ["Zn", "1c", 0.5, 0.5, 0]], "relaxed_in": "r²SCAN", "starting_structure": "a calculated one from the Open Quantum Materials Database"}, "values": {"sites": {"Ti": {"Vzz_1e21_V_per_m2": -0.13, "asymmetry": 0.0, "isotope": "49Ti", "quadrupole_coupling_size_MHz": 0.756, "highest_NQR_line_MHz": 0.162}, "Co": {"Vzz_1e21_V_per_m2": 3.18, "asymmetry": 0.0, "Vzz_axis": "along c", "isotope": "59Co", "quadrupole_coupling_size_MHz": 32.3, "highest_NQR_line_MHz": 6.92}, "Rh": {"Vzz_1e21_V_per_m2": 1.79, "asymmetry": 0.52}, "Zn1": {"Vzz_1e21_V_per_m2": 0.12, "asymmetry": 0.0, "isotope": "67Zn", "quadrupole_coupling_size_MHz": 0.368, "highest_NQR_line_MHz": 0.11}, "Zn2": {"Vzz_1e21_V_per_m2": 0.06, "asymmetry": 0.0, "isotope": "67Zn", "quadrupole_coupling_size_MHz": 0.169, "highest_NQR_line_MHz": 0.051}}}, "ground_state": {"method": "r²SCAN", "program": "dft", "energy_above_hull_meV_per_atom": 38, "magnetic_order": "antiferromagnetic"}, "notes_on_the_results": {"notes": ["By Löwdin's projections, Co's d orbitals hold 7.45 electrons, and dxy + dx²−y² − (dxz + dyz)/2 − dz² is +0.09, with z along the axis of Vzz. These counts move charge from anions to cations, so they compare only between sites with like neighbours, and to about 0.03 electron. A positive imbalance makes Vzz more positive, but uneven p orbitals, which aren't counted, often outweigh it.", "At Ti, Rh, Zn1 and Zn2, a coarser mesh of k-points may change the gradient by up to a quarter, or by 0.04 × 10²¹ V/m² where it is small."]}, "run_times": {"this_property": ["r²SCAN single point with electric field gradients, 2 runs (16 atoms, spin-polarised): 29 s (392 k-points) and 45 s (864 k-points) on 16 vCPUs (AMD EPYC).", "r²SCAN single point (16 atoms, 432 k-points, spin-polarised): 33 s on 16 vCPUs (AMD EPYC).", "Together these used 29 vCPU-minutes."]}}